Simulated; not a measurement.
{"formula": "Bi2Sn2O7", "space_group": "Fd-3m", "property": "pair of antisites", "of": {"defect": "Bi and Sn on each other's sites", "charge": 0}, "method": {"name": "r²SCAN supercell, relaxed in a fixed cell", "program": "dft", "known_error": "It wasn't checked against measurement; in seven tests a larger cell changed it by up to 0.34 eV, and may change it by more where the two atoms aren't neighbours or leave their sites."}, "notes": ["Only the neutral defect was calculated, though in a crystal with a gap a charged one may cost less.", "The values leave out spin–orbit coupling.", "The remaining notes are on the crystal's structure and ground state.", "A real form can lie above another if it is made at high pressure or temperature. DFT can also misrank two forms, as r²SCAN puts rutile above anatase, and hcp Co above bcc.", "With spin–orbit coupling a gap in r²SCAN is usually too narrow, so it needn't be nearer the real one than the gap without."], "caution": "The crystal's structure or ground state is in some doubt; see the notes after the results.", "structure": {"origin_choice": 2, "cell": {"a": 10.625}, "sites": [["Bi", "16c", 0, 0, 0], ["Sn", "16d", 0.5, 0.5, 0.5], ["O", "8a", 0.125, 0.125, 0.125], ["O", "48f", 0.4191, 0.125, 0.125]], "relaxed_in": "r²SCAN", "starting_structure": "a calculated one from the Materials Project"}, "values": {"energy_to_exchange_two_nearby_atoms_eV": null}, "ground_state": {"method": "r²SCAN", "program": "dft", "energy_above_hull_meV_per_atom": 22, "magnetic_order": "none"}, "notes_on_the_results": {"notes": ["Its energy isn't settled. The crystal itself has a lower form, into which the defect lets it relax. With both atoms back on their own sites, the supercell of 88 atoms relaxes to 16 meV per atom under the crystal, or 1.39 eV in all. There Bi has moved furthest, by 0.32 Å, and to within 0.1 Å the space group is C2. In a supercell of 88 atoms that repeats every 10.6 Å, the calculation gave 3.84 eV for the exchange of Bi–Sn (3.76 Å). The swap is set against the supercell relaxed without it, which lies 1.39 eV under the undistorted crystal. A lone swap's energy in this crystal may be very different, so nothing here counts as a value. A learned potential (PET-OMat) finds the crystal itself ready to distort, as DFT does, so DFT started from the undistorted crystal. Other minima weren't looked for, and one may be lower.", "The remaining notes are on the crystal's structure and ground state.", "The crystal lies 22 meV per atom above another structure of this formula, one from OQMD in space group Cc.", "Without spin–orbit coupling, a wide gap in r²SCAN of an oxide of Bi is typically within about 10% of the measured edge of absorption."]}, "run_times": {"this_property": ["The learned potential PET-OMat, relaxations of a supercell with an antisite pair (88 atoms, 1 defect position): 53 s on 16 vCPUs (AMD EPYC).", "r²SCAN relaxation in a fixed cell, 2 runs (88 atoms, 4 k-points): 20 s (6 steps) and 34 s (11 steps) on 16 vCPUs (AMD EPYC).", "r²SCAN single point, 4 runs (88 atoms): from 26 s (4 k-points, spin-polarised) to 64 s (3×3×3 k-mesh) on 16 vCPUs (AMD EPYC), summing to 2.9 min.", "r²SCAN single point, 2 runs (22 atoms): 5 s (16 k-points) and 8 s (108 k-points) on 4 vCPUs (AMD EPYC).", "Together these used 75 vCPU-minutes.", "Its runs, timed or not, include those on the perfect crystal."]}}